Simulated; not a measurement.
{"formula": "C12H10N2O3", "space_group": "P-1", "property": "effective masses", "method": {"name": "r²SCAN+rVV10 without spin–orbit coupling or phonons, as the bare bands' conductivity masses, averaged over each edge's carriers at 300 K", "program": "The DFT code and BoltzTraP2 26.3.1"}, "notes": ["A carrier's mass is the harmonic mean over directions.", "The distance to the next band is the least at one k-point, among the states within 0.1 eV of the edge.", "Coordinates of k are in the reciprocal axes of the conventional cell.", "The remaining notes are on the crystal's structure and ground state.", "In a crystal of molecules, the gap in r²SCAN+rVV10 was typically 35 to 45% narrower than by G₀W₀ in our tests."], "structure": {"cell": {"a": 7.101, "b": 8.194, "c": 9.104, "alpha": 103.82, "beta": 97.72, "gamma": 95.49}, "sites": [["C", "2i", 0.07, 0.2613, 0.0055], ["C", "2i", 0.1168, 0.7068, 0.9649], ["C", "2i", 0.1636, 0.5754, 0.8521], ["C", "2i", 0.2249, 0.8627, 0.6034], ["C", "2i", 0.2318, 0.026, 0.5862], ["C", "2i", 0.2474, 0.7314, 0.4807], ["C", "2i", 0.2611, 0.0574, 0.4468], ["C", "2i", 0.2739, 0.7646, 0.3416], ["C", "2i", 0.2809, 0.9277, 0.3196], ["C", "2i", 0.3065, 0.9578, 0.1661], ["C", "2i", 0.363, 0.5936, 0.8644], ["C", "2i", 0.4352, 0.7354, 0.9844], ["H", "2i", 0.0617, 0.4793, 0.7702], ["H", "2i", 0.1852, 0.3559, 0.0823], ["H", "2i", 0.2022, 0.0358, 0.1322], ["H", "2i", 0.2013, 0.838, 0.7118], ["H", "2i", 0.2137, 0.1298, 0.6796], ["H", "2i", 0.244, 0.6027, 0.4931], ["H", "2i", 0.289, 0.6608, 0.2465], ["H", "2i", 0.4482, 0.0268, 0.1735], ["H", "2i", 0.4463, 0.5156, 0.7928], ["H", "2i", 0.4187, 0.207, 0.9683], ["O", "2i", 0.1091, 0.1427, 0.9078], ["O", "2i", 0.2269, 0.3372, 0.5482], ["O", "2i", 0.3179, 0.273, 0.327], ["N", "2i", 0.2688, 0.2338, 0.4399], ["N", "2i", 0.2871, 0.8036, 0.044]], "relaxed_in": "r²SCAN+rVV10", "starting_structure": "a measured one from the Crystallography Open Database"}, "values": {"electron_mass_mₑ": 6.6, "electron_masses_by_direction_mₑ": {"at 3° from b": 2.8, "at 17° from [10−1]": 17, "at 21° from the normal to the bc plane": 30}, "electron_density_of_states_mass_mₑ": 8.1, "effective_density_of_conduction_states_at_300_K_per_cm3": 5.8e+20, "conduction_bottom_at": "near k = (0.17, 0.47, −0.42)", "distance_to_the_next_conduction_band_eV": 0.09, "hole_mass_mₑ": 8.3, "hole_masses_by_direction_mₑ": {"at 10° from [1−10]": 3.9, "at 11° from [11−1]": 12, "at 19° from [111]": 47}, "hole_density_of_states_mass_mₑ": 8.2, "effective_density_of_valence_states_at_300_K_per_cm3": 5.9e+20, "valence_top_at": "zone-boundary point k = (0, 0.5, 0)", "distance_to_the_next_valence_band_eV": 0.12}, "ground_state": {"method": "r²SCAN+rVV10", "program": "dft", "energy_above_hull_meV_per_atom": 357, "magnetic_order": "none"}, "notes_on_the_results": {"notes": ["The remaining notes are on the crystal's structure and ground state.", "Its volume ends 5% smaller than in the measured structure from which it began. The calculation leaves out thermal and zero-point expansion."], "on_the_method": {"known_error": "We have no test on crystals of molecules or on bands as narrow as its electrons' and holes', whose masses depend strongly on the functional, and whose real carriers often hop as small polarons."}}, "run_times": {"this_property": ["r²SCAN+rVV10 single point with band energies, 6 runs (54 atoms, 24 k-points): from 12 s (bands at 1 k-point) to 67 s (bands at 320 k-points) on 16 vCPUs (Intel Xeon), summing to 3.4 min.", "BoltzTraP2, band interpolation and Boltzmann transport (54 atoms, 5 bands, 402 irreducible k-points): 7 s on 4 vCPUs (AMD EPYC).", "Together these used 55 vCPU-minutes."]}}